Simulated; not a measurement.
{"formula": "La2AgAuZn4", "space_group": "Amm2", "property": "electric field gradients and quadrupole couplings", "method": {"name": "r²SCAN", "program": "dft", "known_error": "These runs use's own PAW data, which differ from the ground state's."}, "notes": ["The gradients are for atoms at rest. Vzz is the tensor's principal value of largest size. A coupling is the size of eQVzz/h, for the isotope's tabulated quadrupole moment Q (Stone, IAEA, INDC(NDS)-0833, 2021). A site's number counts its element's sites in the structure's order.", "Spin–orbit coupling is left out, which can move the gradients at and beside Au. In our tests it moved some heavy elements' by next to nothing, and Bi's in Bi₂Se₃ by over half."], "caution": "Some of these results are doubtful; see the notes after them.", "values": {"sites": {"La1": {"Vzz_1e21_V_per_m2": -5.63, "asymmetry": 0.88, "isotope": "139La", "quadrupole_coupling_size_MHz": 28.1, "highest_NQR_line_MHz": 5.51}, "La2": {"Vzz_1e21_V_per_m2": 8.79, "asymmetry": 0.34, "isotope": "139La", "quadrupole_coupling_size_MHz": 43.8, "highest_NQR_line_MHz": 9.27}, "Ag": {"Vzz_1e21_V_per_m2": 11.0, "asymmetry": 0.37}, "Au": {"Vzz_1e21_V_per_m2": 24.8, "asymmetry": 0.41, "Vzz_axis": "along c (towards a neighbouring La)", "isotope": "197Au", "quadrupole_coupling_size_MHz": 327, "highest_NQR_line_MHz": 168}, "Zn1": {"Vzz_1e21_V_per_m2": -2.83, "asymmetry": 0.2, "isotope": "67Zn", "quadrupole_coupling_size_MHz": 8.36, "highest_NQR_line_MHz": 2.49}, "Zn2": {"Vzz_1e21_V_per_m2": -3.0, "asymmetry": 0.59, "isotope": "67Zn", "quadrupole_coupling_size_MHz": 8.85, "highest_NQR_line_MHz": 2.51}}}, "structure": {"cell": {"a": 6.847, "b": 4.705, "c": 10.269}, "sites": [["La", "2a", 0, 0, 0], ["La", "2b", 0.5, 0, 0.1919], ["Ag", "2a", 0, 0, 0.2984], ["Au", "2b", 0.5, 0, 0.8939], ["Zn", "4c", 0.185, 0, 0.7164], ["Zn", "4c", 0.3145, 0, 0.4761]], "relaxed_in": "r²SCAN", "starting_structure": "a calculated one from the Open Quantum Materials Database"}, "ground_state": {"method": "r²SCAN", "program": "dft", "energy_above_hull_meV_per_atom": 34, "magnetic_order": "none"}, "notes_on_the_results": {"notes": ["By Löwdin's projections in the DFT code, Au's d orbitals hold 9.64 electrons, and dxy + dx²−y² − (dxz + dyz)/2 − dz² is +0.03, with z along the axis of Vzz. These counts move charge from anions to cations, so they compare only between sites with like neighbours, and to about 0.03 electron. A positive imbalance makes Vzz more positive, but uneven p orbitals, which aren't counted, often outweigh it.", "The gradient at Au is less sure than the known error says. Those of linear gold(I) were 11 to 38% too small, and those of square-planar gold(III) up to 1.9 mm/s off, most of all where the measured one is near zero.", "At La1, La2, Ag, Zn1 and Zn2, a coarser mesh of k-points may change the gradient by up to a quarter, or by 0.04 × 10²¹ V/m² where it is small.", "Where the asymmetry is near 1, Vzz's sign and axis say little."]}, "run_times": {"this_property": ["r²SCAN single point with electric field gradients (8 atoms, 2,304 k-points): 2.5 min on 4 vCPUs (Intel Xeon).", "r²SCAN single point with electric field gradients on a coarser k-mesh as a check (8 atoms, 1,120 k-points): 1.8 min on 4 vCPUs (Intel Xeon).", "r²SCAN single point (8 atoms, 576 k-points): 50 s on 4 vCPUs (AMD EPYC).", "Together these used 21 vCPU-minutes."]}}